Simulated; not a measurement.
{"formula": "CuC2N8·H2O", "space_group": "C2/c", "property": "relaxed structure and formation energy", "method": {"name": "r²SCAN", "program": "dft", "known_error": "On compounds other than oxides and halides in our tests, it missed measured formation enthalpies by 0.06 eV per atom and volumes by 1.6% on average. Its competing phases and elements may have used one too. Put on one zero, their energies agreed within 0.13 meV per atom in nine of ten, but about one magnetic run in fifty ended in another state."}, "notes": ["The hull is built from a list of measured and predicted phases of these elements, in the same method. Most of those were relaxed by a learned potential and then loosely by DFT, which in a few left the potential's cell as it was.", "In our tests the cohesive energies of 22 transition metals missed by 0.4 eV per atom on average, and a compound carries its elements' errors in proportion.", "An organic compound can lie far above the hull and still keep, since its bonds change only over high barriers.", "A label such as N1 counts that element's sites, in the structure's order.", "The formation energy is relative to fcc Cu, graphite, O₂ molecules, N₂ molecules and H₂ molecules.", "Our list of phases has no other structure of this formula, so none was compared.", "r²SCAN can choose the wrong magnetic order, or give one to a crystal that really has none."], "caution": "Some of these results are doubtful; see the notes after them.", "values": {"formation_energy_eV_per_atom": 0.096, "energy_above_hull_meV_per_atom": 340, "cohesive_energy_eV_per_atom": 4.54, "band_gap_eV": 1.87, "gap_is_direct": true, "least_direct_gap_eV": 1.87, "density_g_per_cm3": 2.49, "volume_Å3_per_atom": 10.38, "magnetic_order": "antiferromagnetic", "kind_of_order_is_decided_in_this_method": true, "net_moment_μB_per_formula_unit": 0.0, "dimensions_of_bonding": 3, "is_polar": false, "nearest_neighbours_Å": {"O–H": 0.97, "N–N": 1.3, "C–N": 1.33, "Cu–N": 1.99}, "neighbours": {"Cu": "4 N (2 at 1.99 and 2 at 2.02 Å) and 2 O at 2.50 Å [CuN₄O₂ octahedron, uneven bonds, angles 86 to 94°]", "C": "2 N at 1.33 and 1.35 Å and 1 C at 1.46 Å", "O": "2 H at 0.97 Å (106° apart) and 2 Cu at 2.50 Å (Cu–O–Cu 125°)", "N1": "1 C at 1.33 Å and 1 N at 1.33 Å (C–N–N 104°)", "N2": "1 N at 1.32 Å, 1 C at 1.35 Å (N–N–C 106°) and 1 Cu at 2.02 Å", "N3": "2 N at 1.30 and 1.33 Å (112° apart) and 1 Cu at 1.99 Å", "N4": "2 N at 1.30 and 1.32 Å (107° apart)", "H": "1 O at 0.97 Å, facing 1 N at 2.14 Å (O–H···N 132°)"}, "lowest_mixture_of_other_formulas": [{"formula": "N2", "space_group": "Pa-3", "share_of_atoms": 0.536, "formation_energy_eV_per_atom": -0.016, "structure_is_from": "the Materials Project"}, {"formula": "NH4HCO3", "space_group": "Pccn", "share_of_atoms": 0.179, "formation_energy_eV_per_atom": -0.936, "structure_is_from": "the Materials Project"}, {"formula": "C", "share_of_atoms": 0.116}, {"formula": "NH4CH2O2N", "space_group": "Ibam", "share_of_atoms": 0.098, "formation_energy_eV_per_atom": -0.701, "structure_is_from": "the Materials Project"}, {"formula": "Cu", "share_of_atoms": 0.071}], "energy_above_that_mixture_meV_per_atom": 340}, "measured": ["Measured at 153 K: a = 11.320 Å, b = 7.635 Å, c = 8.702 Å and β = 129.88° (Chen et al., Dalton transactions, 2016; COD 7040758). The relaxed volume is 0.7% larger. In the measured cell, the relaxed fractional coordinates put every atom but H within 0.07 Å of its measured place, and every H within 0.16 Å. A measured place of H is often rough, above all where it was found with X-rays, which hardly see H and put it too near the atom that it is bonded to.", "Measured: volume 10.31 Å³/atom (153 K, diffraction)."], "structure": {"cell": {"a": 11.21, "b": 7.67, "c": 8.682, "beta": 128.86}, "sites": [["Cu", "4c", 0.25, 0.25, 0], ["C", "8f", 0.0575, 0.068, 0.2359], ["O", "4e", 0, 0.6, 0.25], ["N", "8f", 0.0565, 0.1827, 0.1207], ["N", "8f", 0.1789, 0.0397, 0.8227], ["N", "8f", 0.1802, 0.1411, 0.1393], ["N", "8f", 0.2458, 0.4902, 0.7413], ["H", "8f", 0.0351, 0.4764, 0.6965]], "relaxed_in": "r²SCAN", "before_relaxation": {"source": "a measured one from the Crystallography Open Database", "space_group": "C2/c", "cell": {"a": 11.32, "b": 7.635, "c": 8.702, "beta": 129.88}, "sites": [["Cu", "4c", 0.25, 0.25, 0], ["C", "8f", 0.0575, 0.0749, 0.236], ["O", "4e", 0, 0.5961, 0.25], ["N", "8f", 0.0543, 0.1904, 0.1189], ["N", "8f", 0.1778, 0.0356, 0.8244], ["N", "8f", 0.1784, 0.1455, 0.1385], ["N", "8f", 0.2471, 0.4877, 0.7405], ["H", "8f", 0.0391, 0.4695, 0.7157]]}}, "notes_on_the_results": {"notes": ["DFT reaches this structure both by itself and after a learned potential has taken the relaxation's first steps. No distortion of lower symmetry was looked for, except any that an order of spins or orbitals brings, so the crystal may be unstable against one.", "Through its 2 O and 4 N, Cu shares corners with 2 Cu (Cu–O–Cu 125°). That count leaves out C.", "The relaxed crystal is itself among the listed phases, and the Materials Project or the COD lists a sample in its space group.", "The band gap is direct, at the zone-boundary point k = (0.5, 0.5, −0.5). Here k is in the reciprocal axes of the conventional cell.", "Without a U, the gap in r²SCAN of a compound with moments on an open d shell can be several times too narrow."]}, "run_times": {"relaxation_and_ground_state": ["The learned potential PET-MAD, first guess at the structure, which DFT may not use (28 atoms): 15 s on 4 vCPUs (Intel Xeon).", "r²SCAN single point, 9 runs (spin-polarised): from 6 s (28 atoms, 32 k-points, light settings) to 14 s (56 atoms, 16 k-points, light settings) on 16 vCPUs (AMD EPYC), summing to 81 s.", "r²SCAN single point, 2 runs (28 atoms, 24 k-points, light settings): 7 s and 11 s (spin-polarised) on 4 vCPUs (AMD EPYC).", "r²SCAN relaxation, 4 runs (28 atoms, spin-polarised): from 19 s (24 k-points, 9 steps) to 39 s (150 k-points, 4 steps) on 16 vCPUs (AMD EPYC), summing to 1.8 min.", "r²SCAN single point with band energies, 3 runs (28 atoms, 150 k-points, spin-polarised): from 31 s (bands at 48 k-points) to 40 s (bands at 60 k-points) on 16 vCPUs (AMD EPYC), summing to 1.8 min.", "Together these used 81 vCPU-minutes."]}}